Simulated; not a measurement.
{"formula": "Y2Sc2BCl5", "space_group": "C2/m", "property": "plasma frequency and Fermi velocity", "method": {"name": "r²SCAN", "program": "The DFT code and BoltzTraP2 26.3.1", "known_error": "In our tests on 28 metals, its plasma frequencies missed the measured ones by 13% in the median and were mostly too high, most of all in the magnets Fe and FeSn, at 1.7 and 2.6 times the measured."}, "notes": ["BoltzTraP2 interpolated the bands from 770 irreducible k-points. The sums over the Fermi surface are at 300 K, without spin–orbit coupling. The plasma frequency is Drude's, unscreened. All electrons are taken to have one mean free path λ, which isn't calculated. Correlations that make electrons heavier are left out."], "values": {"plasma_frequency_eV": 2.16, "rms_fermi_velocity_1e5_m_per_s": 3.37, "resistivity_times_mean_free_path_1e-16_ohm_m2": 37.3, "lowest_plasma_frequency_eV": 0.84, "highest_plasma_frequency_eV": 3.49, "resistivity_times_mean_free_path_along_best_axis_1e-16_ohm_m2": 14.5, "resistivity_times_mean_free_path_along_worst_axis_1e-16_ohm_m2": 227}, "structure": {"cell": {"a": 16.41, "b": 3.709, "c": 7.834, "beta": 103.59}, "sites": [["Y", "4i", 0.5005, 0, 0.2193], ["Sc", "4i", 0.1454, 0, 0.0756], ["B", "2a", 0, 0, 0], ["Cl", "2c", 0, 0, 0.5], ["Cl", "4i", 0.3254, 0, 0.145], ["Cl", "4i", 0.3277, 0, 0.6855]], "relaxed_in": "r²SCAN", "starting_structure": "a calculated one from the Open Quantum Materials Database"}, "ground_state": {"method": "r²SCAN", "program": "dft", "energy_above_hull_meV_per_atom": 21, "magnetic_order": "none"}, "notes_on_the_results": {"notes": ["The plasma frequency is 3.49 eV along b, 1.08 at 20° from [10−1] and 0.84 at 20° from [101], with a root mean square of 2.16. On their own k-mesh, these sums have 0.36 states per eV and atom at the Fermi level.", "The resistivity times λ is 14.5 × 10⁻¹⁶ Ω m² along b, 141 at 4° from [10−1] and 227 at 27° from the normal to the ab plane, with a harmonic mean of 37.3."]}, "run_times": {"this_property": ["r²SCAN single point with band energies, 5 runs (10 atoms, 192 k-points): from 7 s (bands at 262 k-points) to 21 s (bands at 112 k-points) on 16 vCPUs, summing to 63 s.", "BoltzTraP2, band interpolation and Boltzmann transport, 3 runs (10 atoms, 2 bands): from 1 s (112 irreducible k-points) to 2 s (770 irreducible k-points) on 4 vCPUs (AMD EPYC), summing to 4 s.", "Together these used 17 vCPU-minutes."]}}